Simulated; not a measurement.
{"formula": "CoIr4Ga5", "space_group": "P4/mmm", "property": "plasma frequency and Fermi velocity", "method": {"name": "r²SCAN", "program": "The DFT code and BoltzTraP2 26.3.1", "known_error": "In our tests on 28 metals, its plasma frequencies missed the measured ones by 13% in the median and were mostly too high, most of all in the magnets Fe and FeSn, at 1.7 and 2.6 times the measured."}, "notes": ["BoltzTraP2 interpolated the bands from 9680 irreducible k-points. The sums over the Fermi surface are at 300 K, without spin–orbit coupling. The plasma frequency is Drude's, unscreened. All electrons are taken to have one mean free path λ, which isn't calculated. Correlations that make electrons heavier are left out.", "These are the figures of the magnetic order that is given, and can change much with that order.", "The remaining notes are on the crystal's structure and ground state.", "r²SCAN puts the magnetic metals Cr, Fe and Co too low in energy beside many of their compounds, so one that has been made can seem unstable, most of all where that element is among its competing phases.", "r²SCAN can give a metal moments that are too large, or that the real one lacks, and can choose the wrong order."], "caution": "The crystal's structure or ground state is in some doubt; see the notes after the results.", "structure": {"cell": {"a": 2.99, "c": 15.049}, "sites": [["Co", "1a", 0, 0, 0], ["Ir", "2g", 0, 0, 0.1947], ["Ir", "2g", 0, 0, 0.3985], ["Ga", "1d", 0.5, 0.5, 0.5], ["Ga", "2h", 0.5, 0.5, 0.0892], ["Ga", "2h", 0.5, 0.5, 0.2949]], "relaxed_in": "r²SCAN", "starting_structure": "a calculated one from the Alexandria database"}, "values": {"plasma_frequency_eV": 3.98, "rms_fermi_velocity_1e5_m_per_s": 6.61, "resistivity_times_mean_free_path_1e-16_ohm_m2": 22.9, "lowest_plasma_frequency_eV": 2.48, "highest_plasma_frequency_eV": 4.55, "resistivity_times_mean_free_path_along_best_axis_1e-16_ohm_m2": 17.5, "resistivity_times_mean_free_path_along_worst_axis_1e-16_ohm_m2": 60.4}, "ground_state": {"method": "r²SCAN", "program": "dft", "energy_above_hull_meV_per_atom": 32, "magnetic_order": "antiferromagnetic", "kind_of_order_is_decided_in_this_method": false}, "notes_on_the_results": {"notes": ["The plasma frequency is 4.55 eV in the ab plane and 2.48 along c, with a root mean square of 3.98. On their own k-mesh, these sums have 0.19 states per eV and atom at the Fermi level.", "The resistivity times λ is 17.5 × 10⁻¹⁶ Ω m² in the ab plane and 60.4 along c, with a harmonic mean of 22.9.", "The remaining notes are on the crystal's structure and ground state.", "The magnetic order is undecided, since the lowest states are too close to rank with confidence."]}, "run_times": {"this_property": ["r²SCAN single point with band energies, 49 runs (20 atoms, 338 k-points, spin-polarised): from 27 s (bands at 45 k-points) to 3.4 min (bands at 387 k-points) on 16 vCPUs (AMD EPYC), summing to 80 min.", "BoltzTraP2, band interpolation and Boltzmann transport, 5 runs (20 atoms, 32 bands): from 8 s (45 irreducible k-points) to 33 s (1,380 irreducible k-points) on 4 vCPUs (Intel Xeon), summing to 81 s.", "BoltzTraP2, band interpolation and Boltzmann transport, 2 runs (20 atoms, 32 bands): 89 s (3,472 irreducible k-points) and 11 min (9,680 irreducible k-points) on 32 vCPUs (AMD EPYC).", "Together these used 28 vCPU-hours."]}}